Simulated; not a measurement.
{"formula": "PdSe2", "space_group": "P2_1/c", "property": "point defect", "of": {"defect": "I on Se's site"}, "method": {"name": "r²SCAN+rVV10 supercell at one k-point, searched from several starting structures in PBEsol, corrected for its size, and set against HSE06's band edges", "program": "VASP 6.6.1, with our DFT code for the band edges and the permittivity, and pydefect 0.10.1 for the correction"}, "notes": ["Charges from +1 to −1 were calculated, in a supercell of 48 atoms whose images lie 10.1 Å apart. There, at one mean-value k-point, away from Γ, VASP relaxed eleven defect structures with PBEsol, and then, with r²SCAN+rVV10, the best at each charge that the defect held. A relaxation stops, often at its first step in the second functional, once it is predicted to gain under 4 meV more in the first or 8 meV in the second, and that gain is counted. One that runs out of steps may have up to 50 meV left. The size correction (after Kumagai and Oba) uses a static permittivity of 9.0 to 18.1 by axis.", "I₂ is taken as no richer than at 1000 K and 1 bar, and all else is at 0 K.", "Only the nearest neighbours are listed, so longer bonds may be left out."], "caution": "The crystal's structure or ground state is in some doubt; see the notes after the results.", "values": {"host_band_gap_eV": 1.04, "stable_charges": [1, 0, -1], "transition_levels": [{"charges": "+1/0", "above_valence_band_eV": 0.46, "below_conduction_band_eV": 0.57}, {"charges": "0/-1", "above_valence_band_eV": 0.82, "below_conduction_band_eV": 0.22}], "formation_energy_with_fermi_level_at_valence_band_top_eV": {"+1": 1.54, "0": 2.01, "-1": 2.83}, "formation_energy_with_fermi_level_in_mid_gap_eV": 2.01, "growth_for_these_energies": {"favours_the_defect": "most", "chemical_potentials_from_elements_at_0_K_eV": {"I": -1.06, "Se": -0.18}, "in_equilibrium_with": ["I₂ gas at 1000 K and 1 bar", "solid PdSe from the Materials Project"]}, "unpaired_electrons": {"+1": 0, "0": 1, "-1": 0}, "capture_of_a_carrier": {"charge_before": 1, "captures": "electron", "zero_phonon_line_eV": 0.57, "relaxation_energy_eV": 0.2, "mean_phonon_energy_meV": 18, "huang_rhys_factor": 11.4, "classical_barrier_to_nonradiative_capture_eV": 0.17, "emission_peak_if_radiative_eV": 0.37, "emission_width_at_300_K_eV": 0.25}}, "structure": {"cell": {"a": 4.176, "b": 5.723, "c": 5.88, "beta": 110.62}, "sites": [["Pd", "2a", 0, 0, 0], ["Se", "4e", 0.191, 0.1098, 0.6658]], "relaxed_in": "r²SCAN+rVV10", "starting_structure": "a calculated one from the Alexandria database"}, "ground_state": {"method": "r²SCAN+rVV10", "program": "our DFT code", "energy_above_hull_meV_per_atom": 10, "magnetic_order": "none"}, "notes_on_the_results": {"notes": ["Aligned by the mean electrostatic potential, HSE06's valence-band top lies 0.43 eV below r²SCAN+rVV10's, and its conduction-band bottom 0.19 eV above r²SCAN+rVV10's, whose gap is 0.42 eV with the supercell's settings. Unless it is said below, a deep level stays put while those edges move, so its depth changes by that edge's shift.", "At a charge of +1, it has 3 Pd at 2.61 to 3.10 Å and 1 Se at 2.74 Å, where Se had 1 Se at 2.40 Å and 2 Pd at 2.45 Å, and lies 0.3 Å off the site. At a charge of 0, with one unpaired electron and 59% of the atoms' spin on one Se and one I, it has 3 Pd at 2.60 to 3.13 Å and 1 Se at 3.01 Å, where Se had 1 Se at 2.40 Å and 3 Pd at 2.45 to 3.32 Å, and lies 0.3 Å off the site. At a charge of −1, it has 3 Pd at 2.60 to 3.08 Å, where Se had 1 Se at 2.40 Å and 2 Pd at 2.45 Å (of which 1 Se is now 3.26 Å away), and lies 0.4 Å off the site.", "At a charge of +1 the defect can capture an electron from the conduction-band bottom, which frees 0.57 eV. The atoms then move, by 6.7 amu^½ Å in mass-weighted distance, and give 0.20 eV to phonons, so the emission peaks at 0.37 eV. By the forces that set off that motion, the phonons' mean energy is 18 meV, and so the Huang–Rhys factor is 11. That makes the band 0.14 eV wide at half its height in the cold, and 0.25 eV at 300 K. The two states' parabolas cross 0.17 eV up, which is the classical barrier to capture without light. Any error in HSE06's gap passes into these energies. Stiff modes rule the phonons' mean energy, so the Huang–Rhys factor is a lower bound. In our tests in GaN, this method's emission peaks were 0.15 to 0.9 eV too low.", "The remaining notes are on the crystal's structure and ground state.", "The crystal lies 10 meV per atom above another structure of this formula, one built by analogy with a form of PtSe₂, in space group P-3m1.", "In r²SCAN+rVV10, a gap as narrow as this crystal's is often half the real one, or less."], "on_the_method": {"known_error": "Twenty donors' levels were 0.15 eV from measured ones on average, but the seven deeper than 0.1 eV were 0.4 off and the worst 1.4; formation energies were 0.5 eV off for Schottky and Frenkel pairs, nearly all in halides, and a like calculation of neutral oxygen vacancies was 0.8 eV off."}}, "run_times": {"this_property": ["Our DFT code, r²SCAN single point, 2 runs (6 atoms): 7 s (72 k-points) and 16 s (320 k-points) on 4 vCPUs (AMD EPYC).", "Our DFT code, r²SCAN single point with band energies (6 atoms, 162 k-points, bands at 277 k-points): 10 s on 16 vCPUs (AMD EPYC).", "Our DFT code, r²SCAN single point with band energies, 2 runs (6 atoms, 162 k-points): 10 s (bands at 15 k-points) and 12 s (bands at 44 k-points) on 4 vCPUs (AMD EPYC).", "Our DFT code, HSE06 single point with band energies (6 atoms, 126 k-points, bands at 8 k-points): 2.4 min on 16 vCPUs (Intel Xeon).", "Our DFT code, r²SCAN single point with band energies (6 atoms, 160 k-points, bands at 4 k-points): 16 s on 4 vCPUs (Intel Xeon).", "Our DFT code, r²SCAN DFPT Γ-point phonons, permittivity and Born charges with their ground state (6 atoms, 320 k-points, further k-points of its own for the field's response): 1.8 min on 16 vCPUs (Intel Xeon).", "pydefect, finite-size charge corrections, 11 runs: 1 to 3 s each on 4 vCPUs (AMD EPYC), summing to 28 s.", "Its runs, timed or not, include those on the perfect crystal, and any on an element, but not those behind its hull of competing phases."]}}